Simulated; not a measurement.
{"formula": "Cs2MgH4", "space_group": "Pnma", "property": "band gap", "method": {"name": "HSE06, without phonons or spin–orbit coupling, but for the values that name the coupling", "program": "dft"}, "notes": ["HSE06's band edges were sought on its k-mesh, at points where the ground state's bands lie at or near their edges, and where its own levels pointed to a narrower gap. So a place that symmetry doesn't fix is usually taken from those bands, and is only rough.", "Coordinates of k are in the reciprocal axes of the conventional cell."], "values": {"band_gap_eV": 4.86, "gap_type": "indirect, but nearly direct", "valence_top_at": "near k = (0, 0.19, 0.28)", "conduction_bottom_at": "near k = (0, 0.33, 0)", "least_direct_gap_eV": 4.87, "least_direct_gap_at": "zone-boundary point k = (0, 0.5, 0.5)", "band_gap_with_spin_orbit_eV": 4.86}, "structure": {"cell": {"a": 8.62, "b": 6.563, "c": 11.546}, "sites": [["Cs", "4c", 0.0139, 0.25, 0.1944], ["Cs", "4c", 0.3417, 0.25, 0.9078], ["Mg", "4c", 0.2666, 0.25, 0.5808], ["H", "4c", 0.1929, 0.25, 0.43], ["H", "4c", 0.4804, 0.25, 0.5902], ["H", "8d", 0.1873, 0.02, 0.6509]], "relaxed_in": "r²SCAN", "starting_structure": "a measured one, of the deuterated compound, from the Crystallography Open Database"}, "ground_state": {"method": "r²SCAN", "program": "dft", "energy_above_hull_meV_per_atom": 6, "band_gap_eV": 4.3, "magnetic_order": "none"}, "notes_on_the_results": {"notes": ["At their nearest, the two edges' k-points lie 0.21 Å⁻¹ apart.", "Spin–orbit coupling doesn't change the gap in r²SCAN on this structure, and so is taken not to change HSE06's."], "on_the_method": {"known_error": "In our tests on crystals other than halides to which it gave 4 to 6 eV, HSE06 missed 14 measured band gaps by 0.4 eV on average, nearly always too narrow, and 28 edges of absorption by as much, either way."}}, "run_times": {"this_property": ["HSE06 single point with band energies (28 atoms, 12 k-points, bands at 9 k-points): 30 s on 32 vCPUs (AMD EPYC).", "r²SCAN+SOC single point with band energies (28 atoms, 18 k-points, with a search for the band edges over many further k-points): 25 s on 16 vCPUs (AMD EPYC).", "Together these used 23 vCPU-minutes.", "Of these, the runs added for a study of the band edges with spin–orbit coupling (methods run: r²SCAN+SOC) used 6.7 vCPU-minutes.", "A calculation may also rest on runs that weren't added for it."]}}